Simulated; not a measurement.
{"material": "amorphous La₆₃Si₂₈Hf₉ oxide", "family": "amorphous high-κ oxides", "design": {"base": "La", "second": "Si", "second_percent": 28, "third": "Hf", "third_percent": 9, "fourth": null, "fourth_percent": 0, "nitrogen": 0}, "nominal_atomic_percent": {"Hf": 3.35, "La": 23.46, "O": 62.76, "Si": 10.43}, "method": "One cell of this glass, which learned potentials quenched from the melt and DFT then relaxed. One cell's values scatter about the glass's. Springs kept the hot anions from pairing. So fast a quench leaves more disorder than a real glass has, and the composition may really crystallise or unmix. VASP then calculated the cells in r²SCAN+rVV10 at one k-point, without spin. A cell counts as relaxed if no force is over 0.15 eV/Å. A learned potential proposes how the ions follow a strain or a field, and directions in which it slides are pinned. That can leave one cell's modulus a fifth too high. The moduli are Voigt's averages, an upper bound. Neighbours are counted within 1.32 times the cation's usual distance to its three nearest anions, and their means are over the cations. The mean bond length averages each kind of bond's median. The formation energy is from the elements' crystals and molecules, whose runs had their own cutoff and k-meshes, with no correction. The electrons' responses are plain r²SCAN's. The spectrum is of independent electrons on a finer mesh, with the empty bands raised by HSE06's shift. Tauc's line is fitted where α is 30,000 to 200,000 per cm, and no gap is given where it ends well below the cells' lowest transitions. The index is at 633 nm, from ε∞ in a finite field, with that spectrum's dispersion.", "check_against_measurements": {"summary": "Against measurements on dense films and bulk glasses of oxides and oxynitrides, this method's mean error, and its root-mean-square error in a change, were: density 1% low and 5% (45 cases); Young's modulus 18% low and 21% (29 cases); index 1% high and 3% (34 cases); dielectric constant κ 3% low and 37% (76 cases); Tauc gap 13% low and 23% (31 cases, and 1 with no value). Over amorphous materials of all sorts, they were 1% high and 2% for 50 bond lengths, and 1% high and 13% for 53 coordination numbers. No formation energy or thermal conductivity was compared.", "properties": {"density": {"bar": "met", "least_change_taken_as_resolved": "12%"}, "Young's modulus": {"bar": "missed, with an error in a change of 21% (23% among films), against a bar of 11% and 64% for predicting no change", "least_change_taken_as_resolved": "26%"}, "refractive index": {"bar": "missed, with an error in a change of 4.1% among films, against a bar of 3.5% and 19% for predicting no change", "least_change_taken_as_resolved": "7%"}, "dielectric constant κ": {"bar": "missed, with an error in a change of 37% (45% among films), against a bar of 15% and 90% for predicting no change", "least_change_taken_as_resolved": "57%"}, "Tauc gap": {"bar": "missed, with an error in a change of 23%, against a bar of 9% and 39% for predicting no change", "least_change_taken_as_resolved": "26%"}, "mean bond length": {"bar": "missed, with an error in a change of 2.7% among films, against a bar of 2% and 22% for predicting no change", "least_change_taken_as_resolved": "4%"}, "mean coordination number": {"bar": "missed, with an error in a change of 13% (15% among films), against a bar of 10% and 69% for predicting no change", "least_change_taken_as_resolved": "17%"}}}, "known_limit": "In the comparison with measurements, five of nine films with much La or Zr had a calculated κ of 1.6 to 1.8 times the measured one, though two of LaLuO₃ had a third too little. So a rise in κ that comes from adding either may not be real.", "atoms_in_the_cell": {"Hf": 3, "La": 24, "O": 64, "Si": 11}, "density_g_per_cm3": 5.55, "youngs_modulus_gpa": 83.988, "mean_coordination": 5.868, "mean_bond_length_angstrom": 2.285, "formation_energy_ev_per_atom": -3.574, "static_dielectric_constant": 15.923, "refractive_index": 1.915, "tauc_gap_ev": 5.492, "bulk_modulus_gpa": 83.559, "shear_modulus_gpa": 31.516, "electronic_dielectric_constant": 3.576, "hse06_gap_between_levels_at_gamma_ev": 5.208, "failures": [], "structure_from_the_learned_potential": {"cubic_cell_side_angstrom": 11.628, "positions_angstrom": {"Hf": [[0.77, 10.816, 8.098], [10.847, 11.52, 0.159], [2.404, 6.751, 3.609]], "La": [[7.633, 5.672, 0.502], [4.69, 0.048, 9.839], [1.3, 3.518, 2.698], [10.542, 1.886, 6.236], [5.353, 8.589, 1.227], [7.916, 3.987, 7.587], [6.346, 2.827, 4.463], [10.471, 3.364, 11.12], [11.013, 9.391, 5.129], [7.23, 1.664, 0.544], [9.021, 0.031, 8.895], [2.305, 5.628, 10.16], [2.01, 9.955, 2.51], [3.048, 0.745, 5.041], [6.95, 6.523, 4.602], [0.413, 5.651, 6.401], [7.757, 10.924, 3.517], [3.299, 8.968, 6.61], [9.321, 3.884, 3.096], [3.989, 5.113, 6.211], [6.075, 7.248, 9.319], [11.102, 8.238, 11.291], [2.314, 2.708, 8.004], [4.644, 4.9, 1.828]], "O": [[7.177, 10.413, 1.231], [0.57, 1.427, 0.259], [0.491, 11.293, 3.844], [9.407, 9.025, 3.252], [10.117, 7.538, 6.357], [7.073, 11.066, 10.354], [4.536, 2.622, 2.692], [1.836, 8.053, 10.732], [8.365, 9.147, 7.662], [9.346, 10.031, 11.276], [1.229, 5.152, 4.288], [11.357, 10.958, 9.836], [5.378, 6.56, 0.147], [2.858, 0.661, 2.56], [9.817, 7.491, 9.026], [10.112, 0.271, 2.03], [10.633, 11.187, 7.199], [4.401, 5.924, 3.994], [2.612, 6.986, 5.694], [9.171, 6.34, 3.615], [3.136, 10.181, 4.756], [7.034, 11.148, 7.05], [6.894, 4.745, 2.933], [7.791, 6.644, 7.471], [5.697, 8.856, 7.51], [1.578, 0.649, 7.047], [2.874, 2.552, 0.722], [0.96, 9.235, 6.932], [1.254, 3.364, 10.343], [5.637, 0.482, 4.988], [3.485, 8.132, 2.439], [8.579, 3.577, 0.843], [2.572, 1.12, 10.05], [4.842, 0.737, 0.684], [6.274, 4.834, 9.287], [6.254, 4.821, 5.943], [5.988, 2.114, 9.785], [2.427, 5.472, 1.923], [3.919, 3.87, 9.773], [4.237, 9.408, 10.873], [3.606, 2.925, 5.925], [0.967, 8.205, 3.69], [10.24, 5.089, 7.948], [6.579, 2.079, 6.805], [3.717, 7.523, 9.065], [7.577, 1.578, 2.885], [8.788, 3.39, 5.342], [11.094, 2.111, 3.729], [5.902, 3.785, 0.069], [9.595, 7.212, 1.144], [4.521, 0.328, 7.396], [7.309, 7.612, 2.363], [0.303, 9.966, 0.857], [11.505, 5.929, 10.227], [2.161, 5.167, 7.947], [11.175, 4.046, 1.553], [9.353, 2.15, 8.22], [7.104, 9.114, 5.252], [9.417, 1.199, 11.041], [9.704, 0.019, 4.585], [7.209, 8.47, 11.009], [8.997, 5.236, 10.23], [0.566, 3.355, 6.614], [2.644, 9.977, 8.931]], "Si": [[5.485, 3.635, 10.11], [8.98, 7.615, 2.599], [6.989, 9.514, 6.799], [5.895, 0.651, 6.6], [7.725, 9.97, 11.38], [3.865, 1.549, 1.667], [9.057, 7.646, 7.541], [1.86, 2.075, 11.125], [10.798, 0.53, 3.462], [3.056, 8.76, 9.948], [10.164, 5.887, 9.324]]}}, "structure_relaxed_by_dft": {"cubic_cell_side_angstrom": 11.589, "positions_angstrom": {"Hf": [[0.763, 10.778, 8.092], [10.799, 11.473, 0.175], [2.411, 6.721, 3.594]], "La": [[7.64, 5.663, 0.51], [4.674, 0.028, 9.797], [1.291, 3.511, 2.656], [10.538, 1.883, 6.242], [5.339, 8.534, 1.222], [7.901, 3.976, 7.582], [6.316, 2.825, 4.452], [10.411, 3.323, 11.032], [10.966, 9.383, 5.146], [7.197, 1.652, 0.546], [8.979, 0.018, 8.87], [2.291, 5.59, 10.167], [1.972, 9.919, 2.517], [3.027, 0.777, 5.017], [6.968, 6.506, 4.588], [0.439, 5.656, 6.369], [7.726, 10.891, 3.509], [3.265, 8.943, 6.598], [9.314, 3.861, 3.082], [4.037, 5.13, 6.27], [6.05, 7.226, 9.298], [11.07, 8.228, 11.206], [2.321, 2.701, 7.97], [4.649, 4.872, 1.82]], "O": [[7.15, 10.374, 1.233], [0.555, 1.414, 0.256], [0.487, 11.262, 3.863], [9.396, 9.017, 3.258], [10.062, 7.513, 6.311], [7.027, 10.998, 10.305], [4.528, 2.597, 2.673], [1.844, 8.016, 10.713], [8.332, 9.139, 7.63], [9.311, 9.998, 11.218], [1.166, 5.168, 4.221], [11.323, 10.886, 9.821], [5.371, 6.511, 0.142], [2.817, 0.663, 2.548], [9.791, 7.473, 8.983], [10.062, 0.273, 2.037], [10.592, 11.145, 7.184], [4.394, 5.91, 3.991], [2.619, 6.943, 5.688], [9.165, 6.316, 3.577], [3.122, 10.184, 4.771], [6.981, 11.125, 7.059], [6.886, 4.729, 2.905], [7.74, 6.636, 7.448], [5.65, 8.831, 7.496], [1.545, 0.66, 7.016], [2.859, 2.543, 0.703], [0.933, 9.168, 6.96], [1.222, 3.336, 10.282], [5.608, 0.489, 4.976], [3.461, 8.121, 2.423], [8.562, 3.556, 0.829], [2.541, 1.08, 10.0], [4.811, 0.708, 0.664], [6.176, 4.812, 9.188], [6.277, 4.813, 5.921], [5.987, 2.093, 9.74], [2.447, 5.456, 1.881], [3.871, 3.805, 9.8], [4.272, 9.338, 10.81], [3.64, 2.96, 5.896], [0.977, 8.187, 3.733], [10.224, 5.078, 7.895], [6.567, 2.096, 6.793], [3.699, 7.458, 9.012], [7.545, 1.572, 2.879], [8.799, 3.39, 5.337], [11.087, 2.119, 3.726], [5.912, 3.774, 0.055], [9.587, 7.22, 1.117], [4.47, 0.379, 7.381], [7.302, 7.612, 2.355], [0.289, 9.923, 0.874], [11.453, 5.894, 10.207], [2.163, 5.144, 7.951], [11.141, 4.036, 1.509], [9.357, 2.158, 8.239], [7.059, 9.102, 5.227], [9.365, 1.178, 11.009], [9.654, 0.041, 4.595], [7.204, 8.403, 10.985], [8.92, 5.2, 10.138], [0.597, 3.359, 6.558], [2.649, 9.938, 8.903]], "Si": [[5.457, 3.606, 10.065], [8.979, 7.613, 2.58], [6.942, 9.497, 6.781], [5.858, 0.677, 6.591], [7.694, 9.916, 11.342], [3.841, 1.53, 1.646], [9.014, 7.63, 7.508], [1.842, 2.052, 11.07], [10.754, 0.538, 3.468], [3.062, 8.707, 9.906], [10.125, 5.861, 9.28]]}}, "run_times": ["melt and quench on the learned potential PET-MAD-S 1.6 (with VASP's single points, to correct its pressure), 6 runs (102 atoms): 6,089 to 8,010 s each on 4 vCPUs (AMD EPYC).", "r²SCAN+rVV10 relaxation in VASP, 6 runs (102 atoms): 351 to 4,466 s each on 16 vCPUs (AMD EPYC, Intel Xeon).", "r²SCAN response to a field in VASP, 4 runs (102 atoms): 1,343 to 4,394 s each on 16 vCPUs (AMD EPYC, Intel Xeon).", "r²SCAN+rVV10 force constants in VASP, 4 runs (102 atoms): 823 to 2,048 s each on 16 vCPUs (AMD EPYC, Intel Xeon).", "r²SCAN+rVV10 elastic constants in VASP, 6 runs (102 atoms): 1,214 to 5,939 s each on 16 vCPUs (AMD EPYC, Intel Xeon).", "HSE06 levels in VASP, 4 runs (102 atoms): 316 to 604 s each on 16 vCPUs (AMD EPYC, Intel Xeon).", "r²SCAN optical spectrum in VASP, 4 runs (102 atoms): 1,256 to 1,611 s each on 16 vCPUs (AMD EPYC, Intel Xeon)."]}